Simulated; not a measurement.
{"formula": "AgAuSn3", "space_group": "C2/c", "property": "relaxed structure and formation energy", "method": {"name": "r²SCAN", "program": "dft", "known_error": "On alloys and other crystals with few anions or none in our tests, it missed measured formation enthalpies by 0.05 eV per atom and volumes by 1.5% on average. Its competing phases and elements may have used any of our builds. Put on one zero, their energies agreed within 0.13 meV per atom in nine of ten, but about one magnetic run in fifty ended in another state."}, "notes": ["A learned potential took the relaxation's first steps, and DFT finished it. No distortion of lower symmetry was looked for, except any that an order of spins or orbitals brings, so the crystal may be unstable against one.", "The values with spin–orbit coupling rest on a further run, with no atom moved. All the others leave it out.", "The hull is built from a list of measured and predicted phases of these elements, in the same method. Most of those were relaxed by a learned potential and then loosely by DFT, which in a few left the potential's cell as it was.", "In our tests the cohesive energies of 22 transition metals missed by 0.4 eV per atom on average, and a compound carries its elements' errors in proportion.", "The states at the Fermi level are averaged over about 0.1 eV.", "A label such as Au1 counts that element's sites, in the structure's order.", "The formation energy is relative to fcc Ag, fcc Au and grey Sn.", "Our list of phases has no other structure of this formula, so none was compared.", "r²SCAN puts grey tin, the reference for Sn, about 0.1 eV per atom too far below white tin, the metal (against the real difference in Mehl et al., arXiv:2010.07168). So a metal's formation energy can be about 0.1 eV too high for each Sn atom, as our fit to measured intermetallics also finds, with a wide scatter. That changes its energy above the hull only where elemental Sn is a competing phase."], "structure": {"cell": {"a": 12.268, "b": 6.647, "c": 11.925, "beta": 103.58}, "sites": [["Ag", "8f", 0.1363, 0.0543, 0.6405], ["Au", "4c", 0.25, 0.25, 0], ["Au", "4e", 0, 0.2438, 0.25], ["Sn", "8f", 0.026, 0.2829, 0.0188], ["Sn", "8f", 0.1329, 0.3956, 0.7831], ["Sn", "8f", 0.2076, 0.1164, 0.3843]], "relaxed_in": "r²SCAN", "before_relaxation": {"source": "a calculated one from the Alexandria database", "space_group": "C2/c", "cell": {"a": 12.473, "b": 6.705, "c": 11.872, "beta": 102.24}, "sites": [["Ag", "8f", 0.1409, 0.0509, 0.639], ["Au", "4c", 0.25, 0.25, 0], ["Au", "4e", 0, 0.234, 0.25], ["Sn", "8f", 0.0234, 0.2794, 0.015], ["Sn", "8f", 0.1297, 0.3956, 0.7827], ["Sn", "8f", 0.2059, 0.1151, 0.3838]]}}, "values": {"formation_energy_eV_per_atom": 0.023, "energy_above_hull_meV_per_atom": 80, "cohesive_energy_eV_per_atom": 3.19, "band_gap_eV": 0.0, "states_at_fermi_level_per_eV_per_atom": 0.33, "unenhanced_sommerfeld_coefficient_mJ_per_K2_per_mol_of_atoms": 0.77, "density_g_per_cm3": 9.29, "volume_Å3_per_atom": 23.63, "magnetic_order": "none", "formation_energy_with_spin_orbit_eV_per_atom": 0.018, "band_gap_with_spin_orbit_eV": 0.0, "states_at_fermi_level_with_spin_orbit_per_eV_per_atom": 0.33, "dimensions_of_bonding": 3, "is_polar": false, "nearest_neighbours_Å": {"Au–Sn": 2.79, "Ag–Sn": 2.84}, "neighbours": {"Ag": "7 Sn at 2.84 to 3.40 Å and 2 Au at 3.07 and 3.15 Å", "Au1": "6 Sn (2 at 2.79 and 4 at 2.82 Å) and 2 Ag at 3.15 Å", "Au2": "6 Sn (2 at 2.80, 2 at 2.86 and 2 at 2.87 Å) and 2 Ag at 3.07 Å", "Sn1": "2 Au at 2.82 and 2.86 Å, 2 Ag at 2.84 and 2.85 Å and 3 Sn (1 at 2.97, 1 at 3.45 and 1 at 3.51 Å)", "Sn2": "2 Au at 2.82 and 2.87 Å, 2 Ag at 2.84 and 2.96 Å and 4 Sn at 3.11 to 3.51 Å", "Sn3": "2 Au at 2.79 and 2.80 Å, 3 Ag (1 at 2.97, 1 at 3.05 and 1 at 3.40 Å) and 4 Sn (1 at 3.11, 1 at 3.24 and 2 at 3.51 Å)"}, "lowest_mixture_of_other_formulas": [{"formula": "Au2Sn3", "space_group": "Pnma", "share_of_atoms": 0.5, "formation_energy_eV_per_atom": -0.115, "structure_is_from": "our own calculations"}, {"formula": "Sn", "share_of_atoms": 0.3}, {"formula": "Ag", "share_of_atoms": 0.2}], "energy_above_that_mixture_meV_per_atom": 80}, "notes_on_the_results": {"notes": ["The relaxed crystal is itself among the listed phases, one from Alexandria.", "No lower state came from starting with parallel spins."]}, "run_times": {"relaxation_and_ground_state": ["The learned potential PET-MAD, first guess at the structure, which DFT may not use (20 atoms): 12 s on 4 vCPUs (AMD EPYC).", "r²SCAN single point (20 atoms, 24 k-points, spin-polarised): 47 s on 4 vCPUs (Intel Xeon).", "r²SCAN single point, 4 runs (20 atoms): from 12 s (72 k-points, light settings) to 68 s (192 k-points) on 16 vCPUs (Intel Xeon), summing to 2.1 min.", "r²SCAN relaxation (20 atoms, 100 k-points, 7 steps): 50 s on 16 vCPUs (Intel Xeon).", "r²SCAN single point with band energies (20 atoms, 100 k-points, bands at 161 k-points): 43 s on 16 vCPUs (Intel Xeon).", "r²SCAN single point with density of states (20 atoms, 50 k-points, 400-point k-mesh for the density of states): 29 s on 16 vCPUs (Intel Xeon).", "r²SCAN+SOC single point with density of states (20 atoms, 50 k-points, 400-point k-mesh for the density of states): 3.1 min on 16 vCPUs (Intel Xeon).", "Together these used 2.0 vCPU-hours."]}}